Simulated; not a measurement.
{"formula": "C13H13BrN2O3", "space_group": "P-1", "property": "electric field gradients and quadrupole couplings", "method": {"name": "r²SCAN+rVV10", "program": "dft", "known_error": "In our tests on 74 crystals, 83 quadrupole couplings of various elements lay typically 10% from the measured ones, and within 25% four times in five, though small ones can be far off."}, "notes": ["The gradients are for atoms at rest. Vzz is the tensor's principal value of largest size. A coupling is the size of eQVzz/h, for the isotope's tabulated quadrupole moment Q (Stone, IAEA, INDC(NDS)-0833, 2021). A site's number counts its element's sites in the structure's order.", "Our tests had no ²H, and no ¹⁴N in a molecule. Where water or a CH₃, NH₃ or NH₄ group turns, a measured coupling is an average, and can be far smaller.", "The remaining notes are on the crystal's structure and ground state.", "In a crystal of molecules, the gap in r²SCAN+rVV10 was typically 35 to 45% narrower than by G₀W₀ in our tests."], "caution": "Some of these results are doubtful; see the notes after them.", "values": {"sites": {"C1": {"Vzz_1e21_V_per_m2": -3.22, "asymmetry": 0.81}, "C2": {"Vzz_1e21_V_per_m2": -0.45, "asymmetry": 0.76}, "C3": {"Vzz_1e21_V_per_m2": -2.08, "asymmetry": 0.1}, "C4": {"Vzz_1e21_V_per_m2": 4.86, "asymmetry": 0.1}, "C5": {"Vzz_1e21_V_per_m2": 4.83, "asymmetry": 0.03}, "C6": {"Vzz_1e21_V_per_m2": 2.86, "asymmetry": 0.18}, "C7": {"Vzz_1e21_V_per_m2": 2.49, "asymmetry": 0.27}, "C8": {"Vzz_1e21_V_per_m2": -2.39, "asymmetry": 0.62}, "C9": {"Vzz_1e21_V_per_m2": 1.24, "asymmetry": 0.83}, "C10": {"Vzz_1e21_V_per_m2": 3.18, "asymmetry": 0.06}, "C11": {"Vzz_1e21_V_per_m2": -3.41, "asymmetry": 0.75}, "C12": {"Vzz_1e21_V_per_m2": 2.24, "asymmetry": 0.42}, "C13": {"Vzz_1e21_V_per_m2": 3.05, "asymmetry": 0.22}, "H1": {"Vzz_1e21_V_per_m2": 2.88, "asymmetry": 0.05, "isotope": "2H", "quadrupole_coupling_size_MHz": 0.199, "highest_NQR_line_MHz": 0.152}, "H2": {"Vzz_1e21_V_per_m2": 2.68, "asymmetry": 0.08, "isotope": "2H", "quadrupole_coupling_size_MHz": 0.185, "highest_NQR_line_MHz": 0.142}, "H3": {"Vzz_1e21_V_per_m2": 2.9, "asymmetry": 0.07, "isotope": "2H", "quadrupole_coupling_size_MHz": 0.2, "highest_NQR_line_MHz": 0.154}, "H4": {"Vzz_1e21_V_per_m2": 2.68, "asymmetry": 0.05, "isotope": "2H", "quadrupole_coupling_size_MHz": 0.185, "highest_NQR_line_MHz": 0.141}, "H5": {"Vzz_1e21_V_per_m2": 2.75, "asymmetry": 0.09, "isotope": "2H", "quadrupole_coupling_size_MHz": 0.19, "highest_NQR_line_MHz": 0.147}, "H6": {"Vzz_1e21_V_per_m2": 2.72, "asymmetry": 0.08, "isotope": "2H", "quadrupole_coupling_size_MHz": 0.188, "highest_NQR_line_MHz": 0.145}, "H7": {"Vzz_1e21_V_per_m2": 2.79, "asymmetry": 0.09, "isotope": "2H", "quadrupole_coupling_size_MHz": 0.193, "highest_NQR_line_MHz": 0.149}, "H8": {"Vzz_1e21_V_per_m2": 2.74, "asymmetry": 0.04, "isotope": "2H", "quadrupole_coupling_size_MHz": 0.189, "highest_NQR_line_MHz": 0.143}, "H9": {"Vzz_1e21_V_per_m2": 2.72, "asymmetry": 0.09, "isotope": "2H", "quadrupole_coupling_size_MHz": 0.188, "highest_NQR_line_MHz": 0.145}, "H10": {"Vzz_1e21_V_per_m2": 2.73, "asymmetry": 0.09, "isotope": "2H", "quadrupole_coupling_size_MHz": 0.189, "highest_NQR_line_MHz": 0.146}, "H11": {"Vzz_1e21_V_per_m2": 2.79, "asymmetry": 0.08, "isotope": "2H", "quadrupole_coupling_size_MHz": 0.193, "highest_NQR_line_MHz": 0.148}, "H12": {"Vzz_1e21_V_per_m2": 2.85, "asymmetry": 0.05, "isotope": "2H", "quadrupole_coupling_size_MHz": 0.197, "highest_NQR_line_MHz": 0.151}, "H13": {"Vzz_1e21_V_per_m2": 3.18, "asymmetry": 0.15, "isotope": "2H", "quadrupole_coupling_size_MHz": 0.22, "highest_NQR_line_MHz": 0.173}, "O1": {"Vzz_1e21_V_per_m2": 15.9, "asymmetry": 0.44, "isotope": "17O", "quadrupole_coupling_size_MHz": 9.85, "highest_NQR_line_MHz": 2.85}, "O2": {"Vzz_1e21_V_per_m2": 17.1, "asymmetry": 0.68, "isotope": "17O", "quadrupole_coupling_size_MHz": 10.6, "highest_NQR_line_MHz": 2.95}, "O3": {"Vzz_1e21_V_per_m2": -14.5, "asymmetry": 0.1, "isotope": "17O", "quadrupole_coupling_size_MHz": 8.98, "highest_NQR_line_MHz": 2.69}, "N1": {"Vzz_1e21_V_per_m2": 8.88, "asymmetry": 0.54, "isotope": "14N", "quadrupole_coupling_size_MHz": 4.39, "highest_NQR_line_MHz": 3.89}, "N2": {"Vzz_1e21_V_per_m2": -6.63, "asymmetry": 0.82, "isotope": "14N", "quadrupole_coupling_size_MHz": 3.27, "highest_NQR_line_MHz": 3.12}, "Br": {"Vzz_1e21_V_per_m2": 73.3, "asymmetry": 0.12, "Vzz_axis": "towards a neighbouring C", "isotope": "79Br", "quadrupole_coupling_size_MHz": 548, "highest_NQR_line_MHz": 274}}}, "structure": {"cell": {"a": 8.25, "b": 8.645, "c": 10.041, "alpha": 100.05, "beta": 106.03, "gamma": 109.21}, "sites": [["C", "2i", 0.0245, 0.3118, 0.1073], ["C", "2i", 0.1315, 0.6415, 0.9305], ["C", "2i", 0.1863, 0.5502, 0.832], ["C", "2i", 0.191, 0.4213, 0.6098], ["C", "2i", 0.1978, 0.1781, 0.022], ["C", "2i", 0.2258, 0.09, 0.4237], ["C", "2i", 0.2272, 0.0004, 0.526], ["C", "2i", 0.2608, 0.6724, 0.0667], ["C", "2i", 0.2747, 0.7617, 0.2129], ["C", "2i", 0.3828, 0.2294, 0.4415], ["C", "2i", 0.3869, 0.0525, 0.6455], ["C", "2i", 0.4526, 0.8094, 0.3344], ["C", "2i", 0.4586, 0.7217, 0.4388], ["H", "2i", 0.1011, 0.0524, 0.3308], ["H", "2i", 0.1096, 0.3894, 0.4957], ["H", "2i", 0.1063, 0.8913, 0.5137], ["H", "2i", 0.162, 0.681, 0.2395], ["H", "2i", 0.1766, 0.0869, 0.0846], ["H", "2i", 0.1986, 0.3073, 0.639], ["H", "2i", 0.1976, 0.1173, 0.9175], ["H", "2i", 0.2496, 0.8767, 0.2052], ["H", "2i", 0.3282, 0.2872, 0.0826], ["H", "2i", 0.3303, 0.5141, 0.6345], ["H", "2i", 0.3346, 0.6138, 0.4238], ["H", "2i", 0.3789, 0.2995, 0.3621], ["H", "2i", 0.4876, 0.5967, 0.114], ["O", "2i", 0.048, 0.2325, 0.99], ["O", "2i", 0.1006, 0.4948, 0.689], ["O", "2i", 0.1263, 0.3399, 0.2306], ["N", "2i", 0.3348, 0.5263, 0.8993], ["N", "2i", 0.3763, 0.6026, 0.0427], ["Br", "2i", 0.3834, 0.9266, 0.7836]], "relaxed_in": "r²SCAN+rVV10", "starting_structure": "a measured one from the Crystallography Open Database"}, "ground_state": {"method": "r²SCAN+rVV10", "program": "dft", "energy_above_hull_meV_per_atom": 273, "magnetic_order": "none"}, "notes_on_the_results": {"notes": ["By Löwdin's projections, Br's p orbital along the axis of Vzz holds 1.21 electrons, and the two across it 1.94 each on average. These counts move charge from anions to cations, so they compare only between sites with like neighbours, and to about 0.03 electron. In our tests such counts followed large changes of a gradient, but not always those of about 10%.", "Where the asymmetry is near 1, Vzz's sign and axis say little."]}, "run_times": {"this_property": ["r²SCAN+rVV10 single point with electric field gradients (64 atoms, 75 k-points): 31 s on 16 vCPUs (AMD EPYC).", "r²SCAN+rVV10 single point (64 atoms, 75 k-points): 53 s on 16 vCPUs (Intel Xeon).", "Together these used 22 vCPU-minutes."]}}